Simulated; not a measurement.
{"step": "CH2CHCH2O* → CH2CHCHO* + H*", "face": "Ru(0001)", "about": "Part of a network of reactions for the thermal atomic layer deposition of Ru on itself. The slab was cut from the crystal at rev-vdW-DF2's lattice (a = 2.711, c = 4.276 Å), and is 6.4 Å thick, with its lowest 50% of atoms held. In rev-vdW-DF2's tests of this slab with Cl, CO and an adatom, a finer k-mesh than the energies' moved an energy of adsorption by up to 0.01 eV (0.5%), a wider cell (where the site was the same) by 0.01 eV (0.6%), and more held layers by 0.07 eV (3.3%), where the percentages are of those energies' mean size.", "method": "Plane-wave PAW DFT in our DFT code. rev-vdW-DF2 made the structures and vibrations, from starts that learned potentials proposed, and r²SCAN+rVV10, optB88-vdW and RPBE are single points on those structures. optB88-vdW is close kin to rev-vdW-DF2, so their agreement shows little, and RPBE has no dispersion, so it binds large fragments too weakly. A star marks what is adsorbed. Each fragment is alone in its cell on a clean face, where a film that grows is crowded and rough. Energies are electronic, with no zero-point energy unless they say so. The slab is Ru64, with its lowest 32 atoms held, in a cell of 1.02 nm² by 22.5 Å, with a dipole correction. Its k-mesh is 2×2 shifted for structures and 3×3 shifted for energies, which are extrapolated from a Gaussian smearing of 0.2 eV. Each energy had a search for lower electronic states. rev-vdW-DF2's also tested for a magnet, and the other methods have spin only where it found one. Wavenumbers are with the slab held still, so by the reduced mass the stretch of a bond to one of its atoms is too low, by up to about half where that atom is much the lighter. Reactants and products are each at their lowest found, and apart, from runs that aren't among those timed here. Atoms count as bonded within 1.22 times the sum of their covalent radii plus 0.1 Å, and hollows of different stacking aren't told apart.", "search": "The learned potential PET-MAD began 18 scans and 40 guesses with the bonds half made, and refined the lowest, which it also tried at 24 other places. Another learned potential climbed from 32 copies of the lowest tops. DFT tried 4 of the lowest paths, and a lower one may exist. Moves between sites and conformers are taken to be faster than the step. One calculator jumped between all these structures, which is the likely cause of any warning on its trajectory's energy.", "known_errors": ["Against 15 barriers of small molecules on Ru, Rh, Ir and NiAl, derived from measurements (three are those of functionals that match molecular beams, one of them RPBE), the mean absolute error was 0.41 eV (46% of the mean size) in rev-vdW-DF2, 0.50 (55%) in r²SCAN+rVV10, 0.35 (39%) in optB88-vdW and 0.16 (18%) in RPBE. On average rev-vdW-DF2 put the 7 from the gas 0.56 eV (77%) too low, the 5 splittings on the surface 0.29 eV (31%) too low and the 3 recombinations 0.28 eV (22%) too high. In rev-vdW-DF2, 29 differences between them of over 0.2 eV (0.87 on average) were 58% off, and 86% had the right sign. So rev-vdW-DF2 missed our pass mark (0.2 eV and 25%, with differences under 50% off and 85% right in sign). RPBE met it. Trends between faces are barely tested. No measured case had a halogen, a precursor or a large ligand, or was on Mo or a silicide.", "A random 162 steps were searched again on PET-MAD alone, about three times as hard and from another seed. In rev-vdW-DF2 its top was over 0.1 eV lower (about 14% of a typical barrier) in 24, and that much higher in 11. Only 10 of the lower ones were converged saddles that lead to the products, and those were at most 0.5 eV lower.", "As a test of the program alone, VASP made r²SCAN+rVV10 single points on the same structures for 1099 steps of smaller fragments without spin. Its barriers differed from our DFT code's by a mean 0.004 eV (0.6% of their mean size), and by at most 0.03."], "outcome": "The top is a saddle that was converged on DFT's forces, with a negative curvature along its mode. DFT relaxations from its two sides gave the structures before and after it. Those could stop at 0.05 eV/Å, so either may be a shelf and no true minimum.", "top_above_the_reactants_eV": {"rev-vdW-DF2": 0.47, "r²SCAN+rVV10": 0.49, "optB88-vdW": 0.49, "RPBE": 0.48, "range": "0.02 eV, 4% of their mean size (0.02 eV without RPBE)"}, "reaction_energy_eV": {"rev-vdW-DF2": -0.42, "r²SCAN+rVV10": -0.48, "optB88-vdW": -0.35, "RPBE": -0.37, "range": "0.13 eV, 32% of their mean size (0.13 eV without RPBE)", "signs": "agree"}, "rates": {"about": "By transition-state theory, at kT/h over the highest in free energy of the top and the two sides, with no tunnelling, diffusion or count of equivalent paths. Where two fragments meet, a constant is per site, and is to be multiplied by both coverages. The adsorbate's atoms vibrate harmonically on a rigid slab, with imaginary modes and those under 50 cm⁻¹ raised to that, which understates the entropy of what is loosely bound.", "°C": [200, 300, 400], "forward": {"rev-vdW-DF2_zero_point_change_to_the_top_eV": -0.16, "rev-vdW-DF2_prefactor_over_the_top_at_300_°C_per_s": "9.4e+12", "log10_rate_constant_per_s": {"rev-vdW-DF2": [9.6, 10.2, 10.7], "r²SCAN+rVV10": [9.4, 10.1, 10.6], "optB88-vdW": [9.3, 10.0, 10.5], "RPBE": [9.4, 10.1, 10.6], "range": [0.3, 0.2, 0.2], "range_without_RPBE": [0.3, 0.2, 0.2]}}, "backward": {"rev-vdW-DF2_zero_point_change_to_the_top_eV": 0.0, "rev-vdW-DF2_prefactor_over_the_top_at_300_°C_per_s": "3.9e+12", "log10_rate_constant_per_s": {"rev-vdW-DF2": [3.1, 4.8, 6.0], "r²SCAN+rVV10": [2.3, 4.1, 5.4], "optB88-vdW": [3.6, 5.2, 6.3], "RPBE": [3.4, 5.0, 6.2], "range": [1.3, 1.1, 0.9], "range_without_RPBE": [1.3, 1.1, 0.9]}}}, "in_rev-vdW-DF2": {"apart": {"CH2CHCH2O*": "C to 3 Ru; C to 1 Ru; O to 2 Ru", "CH2CHCHO*": "C to 3 Ru; C to 1 Ru; O to 1 Ru", "H*": "H to 3 Ru"}, "along_the_path": {"before": {"eV_against_the_top_on_the_structures_mesh": -0.22, "parting_C6–H8_Å": 1.12, "bonded": "C to 3 Ru; C to 1 Ru; O to 1 Ru"}, "top": {"eV_against_the_top_on_the_structures_mesh": 0.0, "parting_C6–H8_Å": 1.6, "bonded": "C to 2 Ru; C to 1 Ru; H to 1 Ru; O to 1 Ru"}, "after": {"eV_against_the_top_on_the_structures_mesh": -0.87, "parting_C6–H8_Å": 3.21, "bonded": "C to 3 Ru; C to 1 Ru; H to 3 Ru; O to 1 Ru"}}, "at_the_top": {"bonds_to_the_slab_Å": {"C1–Ru(s)": [2.22, 2.4], "C4–Ru(s)": [2.15], "H8–Ru(s)": [1.72], "O9–Ru(s)": [2.06]}, "own_bonds_Å": {"C1–H2": 1.13, "C1–H3": 1.11, "C1–C4": 1.46, "C4–H5": 1.09, "C4–C6": 1.47, "C6–H7": 1.11, "C6–O9": 1.3}, "bader_charge_e": -0.66, "bader_charges_e": {"C1": -0.25, "H2": 0.03, "H3": 0.04, "C4": -0.11, "H5": 0.05, "C6": 0.73, "H7": 0.07, "H8": -0.14, "O9": -1.07}, "work_function_eV": {"clean": 5.3, "with_it": 4.65}, "d_band_centre_of_the_bonded_atoms_when_clean_eV": -1.46, "largest_move_of_a_slab_atom_Å": 0.06, "wavenumbers_cm-1": "706i 118 150 189 321 328 351 414 477 633 636 714 828 873 926 1013 1050 1103 1234 1293 1315 1353 1601 2608 2867 2895 3046", "structure_Å": "C1 0.00 0.00 1.82; H2 0.94 0.58 2.04; H3 -0.88 0.54 2.22; C4 0.07 -1.41 2.18; H5 -0.78 -1.85 2.71; C6 1.37 -2.06 2.44; H7 1.43 -2.66 3.37; H8 1.29 -3.48 1.72; O9 2.48 -1.48 2.07; Ru(s) 1.21 1.03 0.02; Ru(s) -0.17 -1.33 0.05; Ru(s) 1.20 -3.69 0.02; Ru(s) 2.59 -1.35 0.02"}}, "run_times": ["a search for a fragment's poses with the learned potential PET-MAD (73 atoms): 379 s on 16 vCPUs (AMD EPYC).", "a search for a step's saddles with the learned potential PET-MAD (73 atoms): 828 s on 16 vCPUs (AMD EPYC).", "rev-vdW-DF2 search for a saddle and its ends in our DFT code, with the learned potential PET-MAD choosing the steps, 2 runs (73 atoms): 377 to 1,094 s each on 16 vCPUs (AMD EPYC, Intel Xeon).", "rev-vdW-DF2 relaxation of a slab in our DFT code (64 atoms): 29 s on 16 vCPUs (AMD EPYC).", "rev-vdW-DF2 single point on a slab in our DFT code, with a search for lower electronic states, 3 runs (64 to 73 atoms): 16 to 424 s each on 16 vCPUs (AMD EPYC).", "r²SCAN+rVV10 single point on a slab in our DFT code, with a search for lower electronic states, 2 runs (64 to 73 atoms): 130 to 282 s each on 16 vCPUs (AMD EPYC, Intel Xeon).", "optB88-vdW single point on a slab in our DFT code, with a search for lower electronic states, 2 runs (64 to 73 atoms): 32 to 49 s each on 16 vCPUs (AMD EPYC).", "RPBE single point on a slab in our DFT code, with a search for lower electronic states, 2 runs (64 to 73 atoms): 24 to 35 s each on 16 vCPUs (AMD EPYC).", "searches for saddles and their ends with a learned potential, and not DFT (73 atoms): 16 s on one shared H100.", "rev-vdW-DF2 force constants of an adsorbate by finite differences in our DFT code, 2 runs (73 atoms): 293 to 366 s each on 16 vCPUs (AMD EPYC)."]}